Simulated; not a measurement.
{"formula": "Sr3Ni6Sb4As2", "space_group": "Immm", "property": "Bader charges", "method": {"name": "r²SCAN, with Bader's analysis of the density", "program": "our DFT code", "known_error": "In our tests on over 100 crystals, our DFT code's and VASP's mean charges of an element differed by 0.01 e in the median, and by about 0.3 e at most, in perchlorates, where our DFT code's match a calculation with all the electrons."}, "notes": ["Sites are numbered by element in the order of the structure's list, and are given only where an element's atoms differ by 0.05 e or more.", "A Bader charge is not an oxidation state: in a salt it's usually smaller, and in an alloy it also counts how the atoms share the space.", "Our own script averages the atoms' charges, and gives any maximum of the density on a bond between two like atoms of a non-metal or metalloid to those atoms.", "Electrons between the atoms, as in an electride, count as an atom's unless the density has a maximum there.", "The values leave out spin–orbit coupling."], "values": {"mean_charges_e": {"Sr": 1.39, "Ni": -0.19, "Sb": -0.45, "As": -0.62}, "charges_of_unlike_sites_e": {"Ni1": -0.1, "Ni2": -0.24}, "mean_basin_volumes_Å3": {"Sr": 18.6, "Ni": 15.0, "Sb": 27.7, "As": 21.7}}, "structure": {"cell": {"a": 4.302, "b": 10.693, "c": 13.044}, "sites": [["Sr", "2a", 0, 0, 0], ["Sr", "4i", 0, 0, 0.3388], ["Ni", "4h", 0, 0.2336, 0.5], ["Ni", "8l", 0, 0.2592, 0.1488], ["Sb", "8l", 0, 0.3555, 0.3292], ["As", "4g", 0, 0.3692, 0]], "relaxed_in": "r²SCAN", "starting_structure": "a calculated one, made by putting other elements into a structure from the Materials Project or the Crystallography Open Database and relaxing it with the learned potential PET-OMat"}, "ground_state": {"method": "r²SCAN", "program": "our DFT code", "energy_above_hull_meV_per_atom": 25, "magnetic_order": "none"}, "run_times": {"this_property": ["Our DFT code, r²SCAN single point with Bader charges (15 atoms, 288 k-points): 21 s on 16 vCPUs (AMD EPYC)."]}}